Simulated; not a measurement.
{"fragment": "Al(iPr-amd)", "formula": "AlC8H17N2", "abbreviations": {"iPr-amd": "N,N'-diisopropylacetamidinate, C8H17N2"}, "face": "θ-CuAl₂(001)", "about": "Part of a network of reactions for the thermal atomic layer deposition of CuAl2 on itself. The slab was cut from the crystal at rev-vdW-DF2's lattice (a = 6.044, c = 4.870 Å), and is 7.1 Å thick, with its lowest 55% of atoms held and Al outermost. In rev-vdW-DF2 it had the lowest surface energy of 29 endings of 9 low-index faces that aren't polar, each in its smallest cell, at chemical potentials midway between those of the film's equilibria with its two neighbouring solids. In rev-vdW-DF2's tests of this slab with Cl, CO and an adatom, a finer k-mesh than the energies' moved an energy of adsorption by up to 0.07 eV (5.8%), a wider cell (where the site was the same) by 0.02 eV (1.8%), and more held layers by 0.10 eV (8.0%), where the percentages are of those energies' mean size. The film is taken to be this form of the crystal, though it may grow in another, or be amorphous.", "method": "Plane-wave PAW DFT. rev-vdW-DF2 made the structures and vibrations, from starts that learned potentials proposed, and r²SCAN+rVV10, optB88-vdW and RPBE are single points on those structures. optB88-vdW is close kin to rev-vdW-DF2, so their agreement shows little, and RPBE has no dispersion, so it binds large fragments too weakly. A star marks what is adsorbed. Each fragment is alone in its cell on a clean face, where a film that grows is crowded and rough. Energies are electronic, with no zero-point energy unless they say so. The slab is Al80Cu30, with its lowest 60 atoms held, in a cell of 1.83 nm² by 27.5 Å, with a dipole correction. Its k-mesh is 2×2 shifted for structures and 3×3 for energies, which are extrapolated from a Gaussian smearing of 0.2 eV. Each energy had a search for lower electronic states. rev-vdW-DF2's also tested for a magnet, and the other methods have spin only where it found one. Free molecules and solids were relaxed in rev-vdW-DF2 too, in cells and meshes of their own, and each method has one cutoff for them and the slab. Atoms count as bonded within 1.22 times the sum of their covalent radii plus 0.1 Å, and hollows of different stacking aren't told apart. Wavenumbers are with the slab held still, so by the reduced mass the stretch of a bond to one of its atoms is too low, by up to about half where that atom is much the lighter.", "search": "The learned potential PET-MAD relaxed 112 starts, which were made by docking it at random sites. It then tried 96 changes to the lowest. Another learned potential relaxed 144 more starts. DFT relaxed 4 of the proposed structures.", "known_errors": ["Against 9 binding energies of H, O and small molecules on Ru, Rh and Ir, derived from measurements, the mean absolute error was 0.33 eV (29% of the mean size) in rev-vdW-DF2, 0.49 (43%) in r²SCAN+rVV10, 0.33 (29%) in optB88-vdW and 0.29 (25%) in RPBE. In rev-vdW-DF2, all of them were too strong. RPBE's error is mostly that of NH₃ and two alkanes, which it binds too weakly or not at all. In rev-vdW-DF2, 7 differences between them of over 0.2 eV (0.61 on average) were 25% off, and 100% had the right sign. So rev-vdW-DF2 missed our pass mark (0.2 eV and 25%, with differences under 50% off and 85% right in sign). Trends between faces are barely tested. No measured case had a halogen, a precursor or a large ligand, or was on Mo or a compound.", "In all 26 whole reactions that were checked against tabulated enthalpies (of metal halides, carbonyls and RuO₄), all four methods put the way from the gaseous precursor to the film too far uphill, by a mean 1.6 to 1.9 eV a molecule (47% to 57% of the mean size). Their spread doesn't show this error, and how it's shared among the steps is unknown.", "A random 75 early fragments were searched again, about three times as hard and from another seed. In rev-vdW-DF2 that found a state over 0.1 eV lower (3% of a mean formation energy) in 6 of them, by at most 0.8 eV. The larger ones among them had had about 50 to 65 starts on PET-MAD, where later ones have 112."], "formation_energy_eV": {"reaction": "Al(solid) + 8 CH4(g) + 2 NH3(g) → Al(iPr-amd)* + 10.5 H2(g)", "rev-vdW-DF2": 5.17, "r²SCAN+rVV10": 6.02, "optB88-vdW": 4.88, "RPBE": 8.57, "range": "3.69 eV, 60% of their mean size (1.14 eV without RPBE)", "signs": "agree"}, "in_rev-vdW-DF2": {"bonded": "Al to 4 Al and 1 Cu; C to 1 Al; N to 1 Al (×2)", "bonds_to_the_slab_Å": {"Al1–Cu(s)": [2.57], "Al1–Al(s)": [2.68, 2.75, 2.78, 2.8], "C6–Al(s)": [2.22], "N7–Al(s)": [1.92], "N18–Al(s)": [1.96]}, "own_bonds_Å": {"C2–C6": 1.52, "Al1–N7": 2.06, "C6–N7": 1.53, "N7–C8": 1.5, "C8–C10": 1.53, "C8–C14": 1.53, "Al1–N18": 2.03, "C6–N18": 1.5, "N18–C19": 1.5, "C19–C21": 1.53, "C19–C25": 1.53}, "bader_charge_e": -1.31, "bader_charges_e": {"Al1": 1.12, "C2": 0.01, "C6": -0.03, "N7": -1.49, "C8": 0.33, "C10": 0.01, "C14": 0.01, "N18": -1.49, "C19": 0.32, "C21": 0.01, "C25": 0.01}, "work_function_eV": {"clean": 4.06, "with_it": 3.5}, "d_band_centre_of_the_bonded_atoms_when_clean_eV": -3.83, "largest_move_of_a_slab_atom_Å": 0.56, "poses_and_their_eV_above_it_on_the_structures_mesh": [["Al to 4 Al and 1 Cu; C to 1 Al; N to 1 Al (×2)", 0.0], ["Al to 2 Al", 0.07], ["Al to 4 Al and 1 Cu; C to 1 Al; N to 1 Al (×2)", 0.08]], "structure_Å": "Al1 0.00 0.00 1.63; C2 2.96 2.32 2.80; H3 4.00 1.98 2.66; H4 2.94 3.39 2.58; H5 2.72 2.20 3.87; C6 2.03 1.57 1.86; N7 2.02 0.05 2.01; C8 2.57 -0.56 3.26; H9 2.42 0.18 4.07; C10 4.06 -0.88 3.17; H11 4.44 -1.22 4.15; H12 4.66 -0.01 2.86; H13 4.24 -1.68 2.44; C14 1.80 -1.82 3.66; H15 0.73 -1.62 3.80; H16 1.89 -2.60 2.88; H17 2.20 -2.22 4.60; N18 0.58 1.93 1.91; C19 -0.07 2.61 3.08; H20 -1.12 2.68 2.75; C21 0.39 4.05 3.35; H22 1.32 4.10 3.94; H23 0.56 4.60 2.41; H24 -0.39 4.59 3.91; C25 -0.07 1.78 4.37; H26 0.94 1.67 4.80; H27 -0.70 2.27 5.13; H28 -0.48 0.77 4.19; Cu(s) 0.03 -0.01 -0.94; Al(s) 2.29 -0.48 0.19; Al(s) -0.04 -2.36 0.16; Al(s) -0.12 2.36 0.14; Al(s) -2.32 0.03 0.28; Al(s) 2.87 2.33 -0.05"}, "run_times": ["a search for a fragment's poses with the learned potential PET-MAD (138 atoms): 1,641 s on 16 vCPUs (Intel Xeon).", "relaxations with a learned potential, and not DFT (138 atoms): 20 s on one shared H100.", "rev-vdW-DF2 relaxation of a slab, 5 runs (110 to 138 atoms): 31 to 643 s each on 16 vCPUs (AMD EPYC, Intel Xeon).", "rev-vdW-DF2 single point on a slab, with a search for lower electronic states, 4 runs (110 to 138 atoms): 26 to 293 s each on 16 vCPUs (AMD EPYC).", "r²SCAN+rVV10 single point on a slab, with a search for lower electronic states, 2 runs (110 to 138 atoms): 165 to 264 s each on 16 vCPUs (AMD EPYC).", "optB88-vdW single point on a slab, with a search for lower electronic states, 2 runs (110 to 138 atoms): 61 to 148 s each on 16 vCPUs (AMD EPYC, Intel Xeon).", "RPBE single point on a slab, with a search for lower electronic states, 2 runs (110 to 138 atoms): 47 to 83 s each on 16 vCPUs (AMD EPYC).", "rev-vdW-DF2 force constants of an adsorbate by finite differences in the DFT code, 5 runs (138 atoms): 735 to 1,664 s each on 16 vCPUs (AMD EPYC, Intel Xeon)."]}